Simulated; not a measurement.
{"formula": "La0.875Y0.125VO3", "space_group": "P2_1/c", "property": "random alloy", "of": {"alloy": "La1-xYxVO3", "x": 0.125}, "method": {"name": "r²SCAN+U (U = 1 eV on V) on a special quasirandom cell of 80 atoms, at 0 K and without the entropy of mixing; the gap is HSE06's without spin–orbit coupling, from that cell's highest filled level to its lowest empty one", "program": "The DFT code, and icet 4.0 for the arrangement", "known_error": "In our tests on seven magnetic oxides of Ti or V, HSE06's gap was 0.9 to 2.2 eV wider than the measured one."}, "notes": ["The gap is that of one small arrangement, whose outermost levels may lie on a few atoms, so it can differ in a larger cell.", "In our tests two codes' mixing energies differed by up to 1.3 meV per atom, which here would be 0.06 eV in the interaction parameter.", "r²SCAN+U can choose the wrong magnetic order for an end member, or give one to a crystal that really has none.", "The cell holds only 2 Y atoms, so it is a rough stand-in for a random alloy.", "The formation energy is relative to double hcp La, hcp Y (ferromagnetic in r²SCAN, unlike the real metal; the moments lower that metal by about 40 meV per Y atom), V's fitted energy and O₂'s fitted energy."], "structure": {"cell": {"a": 5.518, "b": 5.538, "c": 9.616, "beta": 124.77}, "sites": [[{"La": 0.875, "Y": 0.125}, "4e", 0.2431, 0.0369, 0.7502], ["V", "2a", 0, 0, 0], ["V", "2d", 0.5, 0, 0.5], ["O", "4e", 0.1673, 0.2151, 0.457], ["O", "4e", 0.24, 0.7123, 0.4564], ["O", "4e", 0.3347, 0.0179, 0.2547]], "relaxed_in": "r²SCAN+U", "starting_structure": "one between the relaxed LaVO3 and YVO3, both begun in the structure of LaVO3, which is a measured one from the Crystallography Open Database"}, "values": {"band_gap_eV": 2.66, "mixing_energy_meV_per_atom": 7.6, "interaction_parameter_eV_per_shared_site": 0.349, "formation_energy_eV_per_atom": -3.261, "net_spin_moment_μB_per_atom": 0.0, "mean_sizes_of_spin_moments_in_atomic_spheres_μB": {"V": 1.49}, "density_g_per_cm3": 6.37, "volume_Å3_per_atom": 12.07, "volume_above_vegards_law_percent": 0.3}, "ground_state": {"method": "r²SCAN+U", "program": "dft", "energy_above_hull_meV_per_atom": 8}, "notes_on_the_results": {"notes": ["The cell's spins were started in the antiferromagnetic order that was found for LaVO3, with its ions' orbitals filled as in the end members. Another cell, which was started in YVO3's order, gave a mixing energy of 10.0 meV per atom, at x = 0.125. No other start was tried, so a lower state may exist, and a real alloy's spins may be disordered. The mixing energy is taken from each end member's own lowest state, which for YVO3 is ferromagnetic.", "The structure is the supercell's average, in LaVO3's symmetry, and the atoms lie up to 0.17 Å from its sites. A learned potential took the relaxation's first steps, and DFT finished it."]}, "run_times": {"this_property": ["r²SCAN+U single point, 22 runs (20 atoms): from 9 s (36 k-points, light settings) to 75 s (36 k-points, spin-polarised) on 4 vCPUs, summing to 13 min.", "r²SCAN+U single point, 42 runs (spin-polarised): from 11 s (20 atoms, 36 k-points, light settings) to 21 min (80 atoms, 48 k-points) on 16 vCPUs, summing to 60 min.", "r²SCAN+U search for the lowest filling of the orbitals, 6 runs (20 atoms, spin-polarised, light settings): from 95 s (12 k-points) to 5.2 min (18 k-points) on 4 vCPUs, summing to 17 min.", "r²SCAN+U relaxation, 4 runs (20 atoms, 36 k-points, spin-polarised): from 51 s (5 steps) to 4.1 min (14 steps) on 4 vCPUs (Intel Xeon), summing to 7.8 min.", "r²SCAN+U relaxation, 2 runs (20 atoms, 150 k-points, spin-polarised, 2 steps): 4 to 8 s each on one H100 GPU.", "r²SCAN+U relaxation, 9 runs (spin-polarised): from 18 s (20 atoms, 48 k-points, 2 steps) to 19 min (80 atoms, 3×3×3 k-mesh, 5 steps) on 16 vCPUs (AMD EPYC), summing to 36 min.", "r²SCAN+U single point with band energies, 5 runs (spin-polarised): from 21 s (20 atoms, 200 k-points, bands at 24 k-points) to 13 min (80 atoms, 48 k-points, bands at 36 k-points) on 16 vCPUs, summing to 26 min.", "r²SCAN+U single point with band energies, 2 runs (20 atoms, 150 k-points, spin-polarised): 47 s (bands at 30 k-points) and 94 s (bands at 52 k-points) on 4 vCPUs.", "The learned potential PET-OMat, first guess at the structure, which DFT may not use (20 atoms): 10 s on 4 vCPUs (AMD EPYC).", "The learned potential PET-OMat, relaxations of the shaken end members, with the choice of their supercell (80 atoms): 37 s on 4 vCPUs (AMD EPYC).", "icet and the learned potential PET-OMat, search for a special quasirandom structure, and its relaxation to start DFT from (80 atoms): 37 s on 4 vCPUs (AMD EPYC).", "r²SCAN+U relaxation, unconverged, 7 runs (80 atoms, 3×3×3 k-mesh, spin-polarised): from 18 min (7 steps) to 42 min (6 steps) on 16 vCPUs (AMD EPYC), summing to 3.2 h.", "HSE06 single point with band energies (80 atoms, 8 k-points, bands at 2 k-points, spin-polarised): 11 min on 32 vCPUs (AMD EPYC).", "Together these used 92 vCPU-hours and 13 s of an H100.", "Its runs, timed or not, include those on its pure end members."]}}